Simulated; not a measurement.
{"formula": "ScFeGa", "space_group": "Imma", "property": "optical response and colour of a metal", "method": {"name": "r²SCAN", "program": "dft", "known_error": "In our tests on 21 metals, its reflectance near 633 nm missed the measured one by 4 percentage points in the median, but by 19 to 28 in copper, TiN and AuAl₂, and in an earlier test by 38 in VN."}, "notes": ["The spectrum is that of independent particles, without local fields or spin–orbit coupling. The free electrons' damping isn't calculated, but taken as 0.1 eV. The transitions between bands are smeared by 0.1 eV, and their lifetimes, which would smooth peaks and dips, are left out.", "A reflectance is a flat surface's at normal incidence, and the colour is that of its mirror reflection in daylight. They and ε are means over polarisations. The film is free-standing and has that mean ε, and the sunlight is AM1.5G. The sphere is far smaller than the wavelength, and a value for a range is a mean over photon energy.", "These are the figures of the magnetic order that is given, and can change much with that order. The plasma energy and colour can be far off if the moments are false.", "The lowest plasmon is taken as the first energy at which ε₁ rises through zero with an ε₂ under 2, or under 5 if that zero is sharp. The strongest peak of energy loss can lie far higher. Over 8 eV ε₁ often grazes zero, so the plasmon can be many eV wide, and another zero could have counted. Its energy hasn't been tested against measurement.", "The remaining notes are on the crystal's structure and ground state.", "r²SCAN puts the magnetic metals Cr, Fe and Co too low in energy beside many of their compounds, so one that has been made can seem unstable, most of all where that element is among its competing phases.", "r²SCAN can give a metal moments that are too large, or that the real one lacks, and can choose the wrong order."], "structure": {"cell": {"a": 5.059, "b": 5.204, "c": 7.193}, "sites": [["Sc", "4e", 0, 0.25, 0.6164], ["Fe", "4c", 0.25, 0.25, 0.25], ["Ga", "4a", 0, 0, 0]], "relaxed_in": "r²SCAN", "starting_structure": "a calculated one from the Alexandria database"}, "values": {"unscreened_plasma_energy_of_free_electrons_eV": 3.83, "least_unscreened_plasma_energy_over_polarisations_eV": 3.07, "polarisation_of_plasmon_and_onset": "along b", "lowest_plasmon_eV": 15.5, "interband_onset_eV": null, "reflectance_percent": {"450 nm": 44, "550 nm": 50, "633 nm": 54, "650 nm": 54}, "permittivity_at_633_nm": {"ε1": -2.2, "ε2": 16}, "interband_ε2": {"0.5 eV": 52, "0.75 eV": 45, "1 eV": 37, "1.25 eV": 24, "1.5 eV": 22, "2 eV": 16, "3 eV": 11, "5 eV": 8.1}, "plasmonic_quality_−ε1/ε2_at_633_nm": 0.13, "colour_CIELAB": {"L*": 76, "a*": 1, "b*": 6, "C*": 6}, "sunlight_absorbed_by_an_opaque_piece_percent": 43, "daylight_through_a_10_nm_film_percent": 30, "width_of_hyperbolic_range_eV": 0.0, "absorption_of_a_small_sphere_in_water_um2_per_um3": {"400 to 700 nm": 19, "700 to 1350 nm": 5.9}, "mean_interband_ε2_from_800_to_2500_nm": 35}, "ground_state": {"method": "r²SCAN", "program": "dft", "energy_above_hull_meV_per_atom": 35, "magnetic_order": "ferromagnetic"}, "notes_on_the_results": {"notes": ["The free electrons' plasma energy is 3.83 eV (3.1 along a, 4.3 along b and 4.0 along c). The plasmon is given for light polarised along b, where the crystal conducts best. That polarisation's ε₁ first rises through zero at 2.82 eV, but with an ε₂ of 10 that is too damped to count as a plasmon. The lowest zero that is sharp, or has little loss, is the plasmon at 15.50 eV.", "Up to 8 eV, the mean ε₂ of the transitions between bands has a local peak of 8.0 at 6.4 eV. For light polarised along b, the ε₂ of the transitions between bands is already over 1 at 0.3 eV, the lowest energy that is looked at, so no onset is given. A clear window, in which it stays under 1 just above the plasmon, is looked for only where the plasmon lies under 5 eV.", "At 633 nm, by axis, ε is 3.1 + 17i along a, −4.6 + 16i along b and −4.9 + 16i along c. Depending on the polarisation, it reflects 48% along a, 56% along b and 57% along c, a contrast of 9 points.", "The absorption of a small sphere of it in water has no strong, clear peak between 0.5 and 5 eV, but rises to 57 μm² per μm³ by 5 eV. The sphere's plasmon needs ε₁ near −3.5 and a small ε₂.", "From 1.26 eV to 3.34 eV, ε₁ is negative for one polarisation and positive for another, and that is the widest of several such stretches. But to count as hyperbolic it has to be larger in size than ε₂ in both, and no such range is 0.05 eV wide. Within that stretch it comes nearest at 2.06 eV, where ε is 3.3 + 17i along a, −4.2 + 14i along b and −4.5 + 15i along c."]}, "run_times": {"this_property": ["r²SCAN single point with independent-particle optics (6 atoms, 1,024 k-points, 93 bands, k·p interpolation between the k-points, spin-polarised): 57 s on 16 vCPUs (AMD EPYC)."]}}